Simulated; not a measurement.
{"material": "amorphous Zr₀.₉Al₀.₁O₁.₆₇N₀.₁₉ on GaN", "family": "amorphous insulators on GaN and silicon carbide", "design": {"channel": "GaN", "host": "Zr", "guest": "Al", "share": 0.1, "nitrogen": 0.1}, "what": "one cell of amorphous Zr₀.₉Al₀.₁O₁.₆₇N₀.₁₉", "formula": "Al4Zr32N6O61", "method": "Quenched from the melt with the learned potential PET-MAD, which also gave the vibrations, and relaxed with its cell in r²SCAN (our DFT code). The gap with vibrations is from one snapshot, so its difference from the gap at rest is noisy. A gap is at Γ. It passes over one filled level for every 20 anions, and up to as many empty ones that are spread over fewer than ten atoms. The optical permittivity is from r²SCAN in VASP.", "check_against_measurements": {"summary": "Barriers for holes were compared with 18 photoemission values from three groups, mostly of simple oxides on GaN. A change of insulator within one group's values was 0.63 eV off, against 1.03 eV for predicting no change, but among the metal oxides alone it was hardly better than predicting no change. Barriers for electrons failed the same check (1.6 eV off, no better than no change), and oxynitrides, the interface's own dipole and the other properties are unchecked.", "properties": {"barrier for holes": {"bar": "missed, with an error in a change of 0.63 eV, where 0.5 was allowed and predicting no change gives 1.03", "least_change_taken_as_resolved": "0.65 eV"}}, "failed": {"barrier for electrons": "an error in a change of 1.63 eV, against a bar of 0.50 and 1.60 for predicting no change"}}, "known_limit": "Against 12 measured cases on GaN and SiC, ten of this method's conduction edges were within about 0.8 eV, as often high as low. MgO's was about 3 eV too low, and that of an oxide of Al and Ti 1.5 eV too high. So a change in the barrier for electrons between insulators was no better than predicting none.", "caveats": ["By our own rule, a cell is partly crystallised if its cations' strongest Bragg peak is over half a perfect crystal's. Glassy ones have 0.15 to 0.4 of it, and some lie between.", "The hybrid's gaps of these glasses can miss those of real films by about 2 eV either way. Silica's is 9.9 eV against a measured 8.9 (Afanas'ev and Stesmans, 2000), and MgO's barriers on GaN are 2.3 eV for holes and 0.1 for electrons, against a measured 1.2 and 2.8 (Supardan and colleagues, 2019)."], "quench_ps": 13.8, "partly_crystallised": false, "density_g_cm3": 5.132, "optical_permittivity_zz": 4.56, "gap_ev": {"r2scan": 3.637, "hse06": 4.551, "dielectric_dependent_pbe0": 5.047, "dielectric_dependent_pbe0_with_vibrations": 4.676}, "cations": {"Al": {"anions_around": 5.25, "median_bond_angstrom": 1.871}, "Zr": {"anions_around": 6.562, "median_bond_angstrom": 2.143}}, "largest_force_left_ev_angstrom": 0.036, "structure_from_learned_potential": {"lattice_angstrom": [[11.067, 0.0, 0.0], [0.0, 11.067, 0.0], [0.0, 0.0, 11.067]], "sites_fractional": [["Al", 0.0584, 0.7772, 0.5748], ["O", 0.9924, 0.204, 0.4191], ["Zr", 0.5831, 0.3442, 0.1782], ["Zr", 0.9805, 0.9903, 0.7128], ["Zr", 0.1657, 0.5438, 0.7608], ["Zr", 0.9294, 0.7132, 0.8187], ["O", 0.7789, 0.274, 0.7639], ["O", 0.3813, 0.8187, 0.6805], ["O", 0.5789, 0.4296, 0.7717], ["O", 0.1384, 0.4564, 0.1375], ["O", 0.8478, 0.8903, 0.142], ["O", 0.7791, 0.6821, 0.2477], ["Zr", 0.9472, 0.7699, 0.2702], ["O", 0.7091, 0.7316, 0.4957], ["Zr", 0.1402, 0.2066, 0.8192], ["O", 0.0424, 0.4272, 0.3856], ["O", 0.0918, 0.7027, 0.7189], ["Zr", 0.3571, 0.212, 0.025], ["O", 0.1986, 0.2822, 0.9853], ["Zr", 0.7602, 0.0974, 0.1581], ["Al", 0.8367, 0.6544, 0.5581], ["Zr", 0.2887, 0.9037, 0.5225], ["O", 0.1006, 0.8135, 0.0133], ["O", 0.8159, 0.0751, 0.9822], ["O", 0.2493, 0.0622, 0.4258], ["O", 0.5981, 0.9042, 0.7234], ["Zr", 0.1345, 0.6324, 0.0655], ["O", 0.1271, 0.0056, 0.1344], ["O", 0.1169, 0.9253, 0.6044], ["O", 0.1538, 0.5033, 0.5786], ["O", 0.996, 0.9278, 0.3448], ["Zr", 0.3684, 0.7067, 0.2766], ["O", 0.629, 0.8984, 0.9768], ["Zr", 0.7259, 0.9848, 0.8437], ["Zr", 0.8678, 0.3505, 0.3941], ["Zr", 0.8987, 0.4083, 0.8034], ["O", 0.7469, 0.2398, 0.5078], ["O", 0.5873, 0.4078, 0.3621], ["O", 0.0831, 0.3832, 0.7581], ["Zr", 0.6379, 0.2894, 0.8834], ["Zr", 0.6675, 0.5831, 0.8507], ["O", 0.7669, 0.6842, 0.9792], ["Zr", 0.2671, 0.8993, 0.089], ["O", 0.3648, 0.8723, 0.9175], ["N", 0.8212, 0.5885, 0.7234], ["Zr", 0.031, 0.3016, 0.1008], ["O", 0.1165, 0.6998, 0.259], ["O", 0.649, 0.5107, 0.1688], ["O", 0.6298, 0.9691, 0.2204], ["N", 0.0144, 0.1695, 0.6732], ["Zr", 0.8188, 0.5366, 0.0963], ["Zr", 0.3554, 0.1947, 0.5308], ["O", 0.9396, 0.1366, 0.174], ["O", 0.5274, 0.6538, 0.9498], ["N", 0.297, 0.5434, 0.3323], ["O", 0.157, 0.2263, 0.2139], ["O", 0.4847, 0.3329, 0.9861], ["Zr", 0.6749, 0.8008, 0.1134], ["O", 0.5765, 0.1158, 0.8391], ["O", 0.3476, 0.5456, 0.7186], ["O", 0.0154, 0.561, 0.8998], ["Zr", 0.0931, 0.32, 0.5609], ["Zr", 0.0849, 0.0812, 0.3138], ["O", 0.2495, 0.6156, 0.9104], ["N", 0.3188, 0.8837, 0.2716], ["O", 0.4692, 0.8838, 0.4541], ["O", 0.3229, 0.1214, 0.8687], ["O", 0.7935, 0.5194, 0.4475], ["O", 0.2028, 0.7436, 0.4951], ["Zr", 0.4363, 0.9916, 0.7931], ["O", 0.4047, 0.3029, 0.1996], ["Zr", 0.3976, 0.7015, 0.843], ["Al", 0.8448, 0.2059, 0.6333], ["O", 0.9141, 0.3653, 0.5896], ["Zr", 0.2545, 0.3766, 0.2697], ["N", 0.892, 0.8894, 0.8622], ["Zr", 0.56, 0.79, 0.5847], ["O", 0.9761, 0.2827, 0.9315], ["O", 0.0781, 0.04, 0.8715], ["O", 0.7053, 0.2338, 0.2852], ["Zr", 0.4855, 0.4915, 0.6251], ["O", 0.9588, 0.6481, 0.1174], ["O", 0.3702, 0.0422, 0.6321], ["Zr", 0.6468, 0.5908, 0.3568], ["O", 0.8899, 0.3914, 0.1935], ["O", 0.244, 0.3029, 0.437], ["O", 0.3062, 0.7109, 0.1087], ["O", 0.5544, 0.6529, 0.7125], ["O", 0.5471, 0.7224, 0.2408], ["O", 0.3905, 0.0539, 0.1205], ["N", 0.761, 0.4393, 0.9403], ["Al", 0.6069, 0.2627, 0.4374], ["O", 0.2463, 0.2547, 0.6656], ["O", 0.5057, 0.616, 0.4847], ["Zr", 0.9787, 0.9692, 0.0151], ["O", 0.8071, 0.0512, 0.6837], ["O", 0.6623, 0.2214, 0.0648], ["O", 0.4961, 0.1478, 0.3993], ["Zr", 0.4622, 0.0011, 0.2901], ["O", 0.9704, 0.6882, 0.458], ["O", 0.9094, 0.8013, 0.6401], ["Zr", 0.1358, 0.584, 0.4125], ["O", 0.4963, 0.3154, 0.5601]]}, "structure_after_r2scan": {"lattice_angstrom": [[11.136, -0.15, -0.153], [-0.15, 11.28, -0.01], [-0.153, -0.01, 10.532]], "sites_fractional": [["Al", 0.0766, 0.7686, 0.5714], ["O", 0.9665, 0.209, 0.4431], ["Zr", 0.6051, 0.3373, 0.1657], ["Zr", 0.992, 0.9875, 0.6995], ["Zr", 0.1726, 0.5442, 0.7642], ["Zr", 0.9453, 0.72, 0.8301], ["O", 0.7949, 0.2522, 0.7682], ["O", 0.3896, 0.8176, 0.6917], ["O", 0.5946, 0.4318, 0.7509], ["O", 0.1032, 0.4351, 0.1161], ["O", 0.8522, 0.8916, 0.1388], ["O", 0.7728, 0.6954, 0.2396], ["Zr", 0.9491, 0.7865, 0.2681], ["O", 0.7052, 0.735, 0.4991], ["Zr", 0.1473, 0.2067, 0.8283], ["O", 0.0168, 0.4234, 0.3839], ["O", 0.105, 0.7012, 0.7238], ["Zr", 0.3929, 0.2068, 0.0149], ["O", 0.243, 0.2843, 0.0096], ["Zr", 0.7421, 0.0686, 0.1404], ["Al", 0.8409, 0.6682, 0.5596], ["Zr", 0.2873, 0.913, 0.5003], ["O", 0.054, 0.781, 0.0001], ["O", 0.8437, 0.0814, 0.9742], ["O", 0.2191, 0.074, 0.4268], ["O", 0.6029, 0.9126, 0.7297], ["Zr", 0.1384, 0.6248, 0.0841], ["O", 0.1112, 0.9874, 0.1505], ["O", 0.1308, 0.9152, 0.6029], ["O", 0.1507, 0.5107, 0.5655], ["O", 0.9811, 0.9285, 0.3774], ["Zr", 0.3601, 0.7091, 0.2962], ["O", 0.6564, 0.9402, 0.9958], ["Zr", 0.7397, 0.0084, 0.8276], ["Zr", 0.8389, 0.3711, 0.412], ["Zr", 0.9106, 0.4067, 0.807], ["O", 0.7393, 0.2391, 0.5074], ["O", 0.6359, 0.3937, 0.3599], ["O", 0.0941, 0.3837, 0.7611], ["Zr", 0.6483, 0.2922, 0.8653], ["Zr", 0.684, 0.5839, 0.8427], ["O", 0.7896, 0.6834, 0.9795], ["Zr", 0.2687, 0.9121, 0.1104], ["O", 0.3678, 0.8778, 0.9274], ["N", 0.8276, 0.5952, 0.7264], ["Zr", 0.9826, 0.2933, 0.1192], ["O", 0.1226, 0.7415, 0.2494], ["O", 0.6459, 0.5185, 0.1647], ["O", 0.6383, 0.936, 0.2342], ["N", 0.0276, 0.1693, 0.6757], ["Zr", 0.8192, 0.5438, 0.1086], ["Zr", 0.3382, 0.2016, 0.5208], ["O", 0.9061, 0.1318, 0.2033], ["O", 0.556, 0.6948, 0.9596], ["N", 0.2585, 0.5466, 0.269], ["O", 0.1203, 0.2251, 0.2171], ["O", 0.5093, 0.3439, 0.9822], ["Zr", 0.6628, 0.7904, 0.1014], ["O", 0.5677, 0.1248, 0.833], ["O", 0.3509, 0.5463, 0.7275], ["O", 0.0183, 0.5554, 0.9044], ["Zr", 0.0921, 0.3281, 0.5564], ["Zr", 0.0503, 0.0867, 0.3311], ["O", 0.2571, 0.6137, 0.926], ["N", 0.3271, 0.8959, 0.2934], ["O", 0.4774, 0.882, 0.4601], ["O", 0.32, 0.1168, 0.8647], ["O", 0.7942, 0.5392, 0.4554], ["O", 0.2183, 0.737, 0.4788], ["Zr", 0.4327, 0.9914, 0.7891], ["O", 0.4211, 0.3033, 0.2013], ["Zr", 0.4015, 0.7109, 0.8585], ["Al", 0.8611, 0.1994, 0.6186], ["O", 0.9115, 0.3705, 0.6056], ["Zr", 0.2477, 0.3626, 0.2222], ["N", 0.8835, 0.8938, 0.845], ["Zr", 0.5636, 0.7938, 0.5946], ["O", 0.9934, 0.2776, 0.9351], ["O", 0.088, 0.0338, 0.8709], ["O", 0.6339, 0.1765, 0.271], ["Zr", 0.4766, 0.4922, 0.6187], ["O", 0.9736, 0.601, 0.191], ["O", 0.3606, 0.0426, 0.625], ["Zr", 0.6431, 0.5973, 0.3505], ["O", 0.8362, 0.3764, 0.2049], ["O", 0.2362, 0.3164, 0.4166], ["O", 0.3056, 0.7353, 0.1132], ["O", 0.5537, 0.6508, 0.7146], ["O", 0.5346, 0.7151, 0.2394], ["O", 0.4016, 0.0533, 0.1274], ["N", 0.7711, 0.4396, 0.9396], ["Al", 0.5958, 0.2499, 0.4337], ["O", 0.2515, 0.2664, 0.6665], ["O", 0.4914, 0.6065, 0.4642], ["Zr", 0.9765, 0.9596, 0.0067], ["O", 0.8208, 0.0461, 0.6547], ["O", 0.6831, 0.219, 0.0471], ["O", 0.4867, 0.1288, 0.4347], ["Zr", 0.4904, 0.004, 0.2999], ["O", 0.9771, 0.6889, 0.4513], ["O", 0.9271, 0.7972, 0.6363], ["Zr", 0.113, 0.5769, 0.3846], ["O", 0.4831, 0.3277, 0.5363]]}, "run_times": ["r²SCAN and HSE06 on the channel's crystal in our DFT code (4 atoms): 11 s on 16 vCPUs (Intel Xeon).", "melt, quench and vibrations of the glass with PET-MAD, 6 runs (103 atoms): 1,138 to 2,050 s each on 4 vCPUs (AMD EPYC, Intel Xeon).", "r²SCAN relaxation of the glass in our DFT code, 6 runs (103 atoms): 181 to 484 s each on 16 vCPUs (AMD EPYC, Intel Xeon).", "levels of the glass in our DFT code, once with HSE06 and twice with dielectric-dependent PBE0, 6 runs (103 atoms): 314 to 489 s each on 16 vCPUs (Intel Xeon).", "melt and quench of the insulator on the channel with PET-MAD, 10 runs (285 atoms): 748 to 1,606 s each on 16 vCPUs (AMD EPYC, Intel Xeon).", "r²SCAN relaxation of the stack in our DFT code, 10 runs (375 atoms): 506 to 958 s each on 16 vCPUs (Intel Xeon)."]}